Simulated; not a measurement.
{"formula": "Cu2CdSiSe4", "space_group": "I-42m", "property": "Bader charges", "method": {"name": "r²SCAN, with Bader's analysis of the density", "program": "our DFT code", "known_error": "In our tests on over 100 crystals, our DFT code's and VASP's mean charges of an element differed by 0.01 e in the median, and by about 0.3 e at most, in perchlorates, where our DFT code's match a calculation with all the electrons."}, "notes": ["A Bader charge is not an oxidation state: in a salt it's usually smaller, and in an alloy it also counts how the atoms share the space.", "Our own script averages the atoms' charges, and gives any maximum of the density on a bond between two like atoms of a non-metal or metalloid to those atoms.", "The remaining notes are on the crystal's structure and ground state.", "r²SCAN puts Cu's and Ag's filled d levels too high, so such a compound's gap is typically 0.6 to 1.1 eV too narrow, and can close."], "structure": {"cell": {"a": 5.733, "c": 10.897}, "sites": [["Cu", "4d", 0, 0.5, 0.25], ["Cd", "2a", 0, 0, 0], ["Si", "2b", 0, 0, 0.5], ["Se", "8i", 0.2229, 0.2229, 0.3687]], "relaxed_in": "r²SCAN", "starting_structure": "a calculated one from the Alexandria database"}, "values": {"mean_charges_e": {"Cu": 0.42, "Cd": 0.82, "Si": 2.09, "Se": -0.94}, "mean_basin_volumes_Å3": {"Cu": 15.3, "Cd": 21.3, "Si": 9.4, "Se": 29.4}}, "ground_state": {"method": "r²SCAN", "program": "our DFT code", "energy_above_hull_meV_per_atom": 0, "magnetic_order": "none"}, "run_times": {"this_property": ["Our DFT code, r²SCAN single point with Bader charges (8 atoms, 200 k-points): 16 s on 4 vCPUs (AMD EPYC)."]}}